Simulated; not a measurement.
{"formula": "Ca2FeSi2", "space_group": "C2/m", "property": "electric field gradients and quadrupole couplings", "method": {"name": "r²SCAN", "program": "dft", "known_error": "In our tests on 74 crystals, none a known magnet or with a U, 83 quadrupole couplings lay typically 10% from the measured ones, but small ones can be far off, and in four salts with nearly degenerate d orbitals Fe's Mössbauer splittings were mostly 1.6 to 3 times too large."}, "notes": ["The gradients are for atoms at rest. Vzz is the tensor's principal value of largest size. A coupling is the size of eQVzz/h, for the isotope's tabulated quadrupole moment Q (Stone, IAEA, INDC(NDS)-0833, 2021). A site's number counts its element's sites in the structure's order.", "The gradients are those of the magnetic state, whose order, uneven filling of the orbitals or slight distortion can give a site a gradient or an asymmetry that the structure's symmetry forbids. Where it makes a site's atoms differ, the largest is given. An NQR line leaves out the hyperfine field of that order, which would split it.", "The remaining notes are on the crystal's structure and ground state.", "r²SCAN puts the magnetic metals Cr, Fe and Co too low in energy beside many of their compounds, so one that has been made can seem unstable, most of all where that element is among its competing phases.", "A non-collinear magnetic order, of which none was calculated, may be lower.", "r²SCAN can give a metal moments that are too large, or that the real one lacks, and can choose the wrong order."], "caution": "Some of these results are doubtful; see the notes after them.", "values": {"sites": {"Ca1": {"Vzz_1e21_V_per_m2": 0.91, "asymmetry": 0.89, "Vzz_axis": "towards a neighbouring Fe", "isotope": "43Ca", "quadrupole_coupling_size_MHz": 0.903, "highest_NQR_line_MHz": 0.177}, "Ca2": {"Vzz_1e21_V_per_m2": -1.38, "asymmetry": 0.28, "Vzz_axis": "towards a neighbouring Si", "isotope": "43Ca", "quadrupole_coupling_size_MHz": 1.37, "highest_NQR_line_MHz": 0.29}, "Fe": {"Vzz_1e21_V_per_m2": 1.51, "asymmetry": 0.71}, "Si1": {"Vzz_1e21_V_per_m2": 4.43, "asymmetry": 0.54}, "Si2": {"Vzz_1e21_V_per_m2": 3.18, "asymmetry": 0.36}}}, "structure": {"cell": {"a": 10.702, "b": 4.313, "c": 10.295, "beta": 119.62}, "sites": [["Ca", "4i", 0.0038, 0, 0.1737], ["Ca", "4i", 0.1874, 0, 0.6056], ["Fe", "4i", 0.2774, 0, 0.1292], ["Si", "4i", 0.3467, 0, 0.9357], ["Si", "4i", 0.5017, 0, 0.3801]], "relaxed_in": "r²SCAN", "starting_structure": "a calculated one from the Alexandria database"}, "ground_state": {"method": "r²SCAN", "program": "dft", "energy_above_hull_meV_per_atom": 94, "magnetic_order": "antiferromagnetic"}, "notes_on_the_results": {"notes": ["At Fe, Si1 and Si2, a coarser mesh of k-points may change the gradient by up to a quarter, or by 0.04 × 10²¹ V/m² where it is small.", "Where the asymmetry is near 1, Vzz's sign and axis say little.", "The remaining notes are on the crystal's structure and ground state.", "In its magnetic order, a distortion strains the crystal by up to 0.4% and shifts atoms by up to 0.02 Å, which is averaged out in the structure that is given."]}, "run_times": {"this_property": ["r²SCAN single point with electric field gradients, 2 runs (20 atoms, spin-polarised): 71 s (240 k-points) and 3.6 min (528 k-points) on 16 vCPUs (AMD EPYC)."]}}